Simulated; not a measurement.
{"subject": "A step of wet etching: the Si–O bond of Si(OH)₂F–OSiH₃, attacked in water by H₃O⁺ (hydrolysis), with 4 further water molecules", "context": "The cluster is a free molecule that stands for one site of SiO₂, with no lattice to hold it. The etchant is met in acid baths. Clusters and etchants are crossed systematically, so this needn't be a workable etch, and one step's rate isn't a film's etch rate.", "cluster_smiles": "O[Si:1](O)(F)[O:2][SiH3]", "etchant_smiles": "[OH3+:3]", "numbered_atoms": "1 is the centre, 2 leaves it, and 3 or an atom like it attacks. Protons on N, O, S and halogens are free to move, so the names are of the starting forms.", "total_charge": 1, "method": {"search": "A learned potential (OrbMol-v2), with a correction for the solvent that we fitted to DFT, searched at random for the complexes, intermediates and saddles, with protons passing directly or by way of the other molecules. It kept only paths on which the named etchant breaks the named bond, though a water may bind the centre too, and which leave the cluster's other bonds whole. So an attack by another of the molecules, on another bond or on a capping group may be faster. Most of that search ran on a quicker network that we taught to copy the potential, which then refined the lowest. All structures are closed shells, so no path by way of radicals, or of the solid's own electrons and holes, was searched.", "structures_and_vibrations": "B3LYP-D4 in PySCF, in a C-PCM continuum of water with SMD's radii (but at least 2 Å for metals), then converged the lowest candidates, followed each saddle downhill to both its ends by relaxations in short steps, and gave the vibrations, by differences of its forces. Its basis is def2-SVP on H to F, and def2-TZVP on heavier atoms without the main groups' f functions, with diffuse functions on N, chalcogens and halogens. Every structure, vibration and energy here is from DFT or beyond. ", "energies": "Final energies are single points by PySCF, in the def2-TZVPD basis with density fitting, in SMD's continuum of water at 25 °C, with SMD18's radii for Br and I and at least 2 Å for each metal. Elements past Kr have def2's scalar-relativistic core potentials, and there is no other relativity, no spin–orbit coupling and no counterpoise correction. The second continuum is C-PCM, with 1.2 times the van der Waals radii (1.32 Å for H, and at least 2.4 Å for metals) and no surface tensions. The values in a vacuum are on the same structures. There most ions with two or more negative charges don't bind their last electrons, which only the basis holds in. CCSD(T) is a composite estimate of its basis limit in a vacuum, with ωB97M-V's solvation energy added: Hartree–Fock in quadruple zeta, MP2's correlation extrapolated from triple and quadruple zeta (both by PySCF), and Psi4's DLPNO-CCSD(T) less its local MP2 in triple zeta, with its normal cut-offs, but for a tight one on pairs and looser ones on triples. The bases are jun-cc-pV(n+d)Z for H, B to F and Al to Cl, cc-pwCVnZ for the d block, and aug-cc-pwCVnZ less its highest diffuse shell for the heavier p block, with core potentials from Cu on. The d block's outer cores and the heavier p block's d shells are correlated, and other cores are frozen. On 14 small reactions of ours, the local approximation was 0.014 eV (0.6% of their mean size) from canonical CCSD(T) on average, and at most 0.04 eV (3%), and bound every complex a little too weakly.", "charges_and_bond_orders": "Charges, Wiberg's bond orders (both in intrinsic atomic orbitals) and frontier levels are ωB97M-V's in SMD. Atoms are numbered by their lines in that point's own structure, and angles are in degrees.", "free_energies": "A free energy adds to each method's energy the zero-point and thermal terms of a rigid rotor and harmonic oscillator, with Grimme's free-rotor entropy for soft modes, at 1 mol/L. Each state is the lowest arrangement that was found for it, with no symmetry number or entropy of conformers, so values are for one bond. Changes of conformer and of hydrogen bonds, the moves of protons away from an intermediate's centre or within the reactants' and products' complexes, and a metal's uptake of water are all taken to be fast.", "barriers_and_rates": "The barrier is the largest rise in free energy along the path, from the separate reactants, their complex, or any intermediate that is reached before that rise's top. B3LYP-D4, with estimated thermal terms, judges which minima off the path are so reached. But where such a minimum seemed deep enough to raise the barrier, and its way in lay within about 30 kJ/mol of that top, ωB97M-V at 25 °C settles it for all methods. Every method's barrier is along the path that is lowest by ωB97M-V, which needn't be its own lowest. Rates are Eyring's, with no tunnelling or recrossing. The continuum is that of pure water at 25 °C at every temperature, which is a rough stand-in for a hot or concentrated bath, and its own entropy is counted in the energy. Bringing molecules together costs a gas's entropy here, so a barrier from the separate reactants probably grows too fast with temperature, by roughly 15 kJ/mol in 100 K, and these rates give no reliable activation energy."}, "known_errors": "These calculations missed their check against measurements, in every method. On 31 measured rates of molecules in water, ωB97M-V's barriers are 13 kJ/mol (17%) off on average, which is over a hundredfold in rate. It orders 49 of 53 clearly different pairs of molecules' rates rightly, but its differences are about as far off as the measured ones are large. Against 19 etch rates of Si, Ge and their compounds, each taken as one site's barrier, it's 27 kJ/mol (30%) off, and orders only 16 of 21 clear pairs rightly, so it doesn't predict selectivities. Its 22 activation energies are 30 kJ/mol (51%) too low on average. No molecule tested an oxidation, fluoride's attack on Si, or any bond of Si or Ge but Si–O, and nothing tested HfO₂, ZrO₂, a low-k film or any III–V compound but AlN. For Si–O bonds, ωB97M-V's barriers are 13 kJ/mol (19%) too high on average for four methylsiloxanes with H₃O⁺ and OH⁻, but 30 (30%) too low against six etch rates of silica. H₃O⁺ has to stay beside the bond, and one of its own few waters attacks, so its barrier is probably higher than in a bath. Water's own path also runs in such a bath, so a barrier above water's doesn't mean that this etchant slows the step. In our own tests, three new searches in place of the one, with an earlier and less thorough way of following them up, moved 102 barriers by 4 kJ/mol (6%) on average, 13 of them by over 10, and by at most 26. Converging and vibrating the structures again in a triple-zeta basis on every atom moved 21 smaller cases' barriers by 1.2 kJ/mol (1.4%) on average, and by at most 4. The forces leave out the grid's response. Adding it, on a finer grid, moved 34 structures' free energies by 0.3 kJ/mol on average (0.4% of a typical barrier), and by at most 3.", "separate_reactants": {"about": "The zero of every level is the cluster alone at 1 mol/L, and the etchant together with its waters at 1 mol/L, each in the continuum.", "cluster": {"centre": "Si2", "centre's_charge": 2.03, "centre's_neighbours": [{"atoms": "Si2–O5", "group": "O(Si), which leaves", "length_ang": 1.601, "bond_order": 0.75, "charge": -1.02, "hydrogen_bonds_accepted": 0}, {"atoms": "Si2–O1", "group": "OH", "length_ang": 1.622, "bond_order": 0.77, "charge": -0.91, "hydrogen_bonds_accepted": 0, "angle_from_the_leaving_atom": 113}, {"atoms": "Si2–O3", "group": "OH", "length_ang": 1.62, "bond_order": 0.77, "charge": -0.91, "hydrogen_bonds_accepted": 0, "angle_from_the_leaving_atom": 109}, {"atoms": "Si2–F4", "group": "F", "length_ang": 1.611, "bond_order": 0.62, "charge": -0.59, "hydrogen_bonds_accepted": 0, "angle_from_the_leaving_atom": 107}], "highest_filled_eV": -11.373, "lowest_empty_eV": 0.613, "imaginary_modes_counted_as_real_per_cm": ["38i"]}, "etchant_with_its_waters": {"molecules": "H₃O⁺ + 4 H₂O", "highest_filled_eV": -11.973}}, "mechanism": "associative: the centre takes a new group, and the bond breaks afterwards", "lowest_path_found": [{"point": "the reactants' complex", "molecules": "Si₂H₅O₃F + H₃O⁺ + 4 H₂O", "free_energy_at_25_C_kJ_per_mol": {"ωB97M-V": 20.2, "PBE0-D3(BJ)": 12.3, "r²SCAN-D4": 14.4, "LC-ωPBE-D3(BJ)": 18.2, "ωB97M-V in C-PCM": 26.4}, "energy_without_thermal_terms_by_ωB97M-V_kJ_per_mol": -45.1, "centre": "Si2", "centre's_charge": 2.01, "centre's_neighbours": [{"atoms": "Si2–O5", "group": "O(Si), which leaves", "length_ang": 1.608, "bond_order": 0.74, "charge": -1.02, "hydrogen_bonds_accepted": 0}, {"atoms": "Si2–O1", "group": "OH", "length_ang": 1.626, "bond_order": 0.75, "charge": -0.91, "hydrogen_bonds_accepted": 1, "angle_from_the_leaving_atom": 111}, {"atoms": "Si2–O3", "group": "OH", "length_ang": 1.615, "bond_order": 0.8, "charge": -0.93, "hydrogen_bonds_accepted": 0, "angle_from_the_leaving_atom": 114}, {"atoms": "Si2–F4", "group": "F", "length_ang": 1.607, "bond_order": 0.62, "charge": -0.59, "hydrogen_bonds_accepted": 0, "angle_from_the_leaving_atom": 107}]}, {"point": "saddle 1", "what": "Between the two ends of its descents, Si2–O7 forms.", "unstable_mode_per_cm": "144i", "that_mode_mostly_changes": ["Si2–O7"], "free_energy_at_25_C_kJ_per_mol": {"PBE0-D3(BJ)": 54.5, "r²SCAN-D4": 51.7, "LC-ωPBE-D3(BJ)": 56.3, "ωB97M-V in C-PCM": 58.1}, "energy_without_thermal_terms_by_ωB97M-V_kJ_per_mol": -16.4, "centre": "Si2", "centre's_charge": 1.97, "centre's_neighbours": [{"atoms": "Si2–O5", "group": "O(Si), which leaves", "length_ang": 1.617, "bond_order": 0.73, "charge": -1.02, "hydrogen_bonds_accepted": 0}, {"atoms": "Si2–O1", "group": "OH", "length_ang": 1.632, "bond_order": 0.77, "charge": -0.9, "hydrogen_bonds_accepted": 0, "angle_from_the_leaving_atom": 118}, {"atoms": "Si2–O3", "group": "OH", "length_ang": 1.66, "bond_order": 0.69, "charge": -0.86, "hydrogen_bonds_accepted": 1, "angle_from_the_leaving_atom": 115}, {"atoms": "Si2–F4", "group": "F", "length_ang": 1.64, "bond_order": 0.58, "charge": -0.61, "hydrogen_bonds_accepted": 0, "angle_from_the_leaving_atom": 102}, {"atoms": "Si2–O7", "group": "OH₂", "length_ang": 2.338, "bond_order": 0.19, "charge": -0.75, "hydrogen_bonds_accepted": 0, "angle_from_the_leaving_atom": 81}]}, {"point": "intermediate 1", "what": "an adduct", "molecules": "Si₂H₇O₄F + H₃O⁺ + 3 H₂O", "free_energy_at_25_C_kJ_per_mol": {"ωB97M-V": 44.2, "PBE0-D3(BJ)": 45.1, "r²SCAN-D4": 40.9, "LC-ωPBE-D3(BJ)": 45.0, "ωB97M-V in C-PCM": 52.6}, "energy_without_thermal_terms_by_ωB97M-V_kJ_per_mol": -30.0, "centre": "Si2", "centre's_charge": 1.93, "centre's_neighbours": [{"atoms": "Si2–O5", "group": "O(Si), which leaves", "length_ang": 1.648, "bond_order": 0.69, "charge": -1.03, "hydrogen_bonds_accepted": 0}, {"atoms": "Si2–O1", "group": "OH₂", "length_ang": 1.877, "bond_order": 0.4, "charge": -0.7, "hydrogen_bonds_accepted": 0, "angle_from_the_leaving_atom": 87}, {"atoms": "Si2–O3", "group": "OH", "length_ang": 1.657, "bond_order": 0.73, "charge": -0.91, "hydrogen_bonds_accepted": 0, "angle_from_the_leaving_atom": 122}, {"atoms": "Si2–F4", "group": "F", "length_ang": 1.702, "bond_order": 0.51, "charge": -0.63, "hydrogen_bonds_accepted": 0, "angle_from_the_leaving_atom": 94}, {"atoms": "Si2–O10", "group": "OH", "length_ang": 1.684, "bond_order": 0.66, "charge": -0.85, "hydrogen_bonds_accepted": 1, "angle_from_the_leaving_atom": 117}]}, {"point": "saddle 2", "what": "Between the two ends of its descents, H26 moves from O11 to O8.", "unstable_mode_per_cm": "453i", "that_mode_mostly_changes": ["O11–H26", "O8–H26"], "free_energy_at_25_C_kJ_per_mol": {"ωB97M-V": 60.7, "PBE0-D3(BJ)": 55.8, "r²SCAN-D4": 48.7, "LC-ωPBE-D3(BJ)": 57.4, "ωB97M-V in C-PCM": 69.3}, "energy_without_thermal_terms_by_ωB97M-V_kJ_per_mol": -2.5, "note": "By ωB97M-V, with the thermal terms, it lies under a neighbouring minimum, and so is no barrier from that side.", "centre": "Si2", "centre's_charge": 1.93, "centre's_neighbours": [{"atoms": "Si2–O5", "group": "O(Si), which leaves", "length_ang": 1.657, "bond_order": 0.69, "charge": -1.03, "hydrogen_bonds_accepted": 0}, {"atoms": "Si2–O1", "group": "OH", "length_ang": 1.674, "bond_order": 0.7, "charge": -0.88, "hydrogen_bonds_accepted": 1, "angle_from_the_leaving_atom": 122}, {"atoms": "Si2–O3", "group": "OH", "length_ang": 1.7, "bond_order": 0.63, "charge": -0.82, "hydrogen_bonds_accepted": 1, "angle_from_the_leaving_atom": 118}, {"atoms": "Si2–F4", "group": "F", "length_ang": 1.725, "bond_order": 0.49, "charge": -0.64, "hydrogen_bonds_accepted": 0, "angle_from_the_leaving_atom": 92}, {"atoms": "Si2–O11", "group": "OH", "length_ang": 1.784, "bond_order": 0.5, "charge": -0.79, "hydrogen_bonds_accepted": 1, "angle_from_the_leaving_atom": 90}], "other_changing_bonds": [{"atoms": "O8–H26", "length_ang": 1.178, "bond_order": 0.45}, {"atoms": "O11–H26", "length_ang": 1.236, "bond_order": 0.39}], "other_imaginary_modes_counted_as_real_per_cm": ["7i"]}, {"point": "intermediate 2", "what": "an adduct", "molecules": "Si₂H₆O₄F⁻ + 2 H₃O⁺ + 2 H₂O", "free_energy_at_25_C_kJ_per_mol": {"ωB97M-V": 68.3, "PBE0-D3(BJ)": 63.6, "r²SCAN-D4": 56.5, "LC-ωPBE-D3(BJ)": 65.7, "ωB97M-V in C-PCM": 78.0}, "energy_without_thermal_terms_by_ωB97M-V_kJ_per_mol": -2.1, "centre": "Si2", "centre's_charge": 1.93, "centre's_neighbours": [{"atoms": "Si2–O5", "group": "O(Si), which leaves", "length_ang": 1.662, "bond_order": 0.68, "charge": -1.03, "hydrogen_bonds_accepted": 0}, {"atoms": "Si2–O1", "group": "OH", "length_ang": 1.679, "bond_order": 0.69, "charge": -0.88, "hydrogen_bonds_accepted": 1, "angle_from_the_leaving_atom": 122}, {"atoms": "Si2–O3", "group": "OH", "length_ang": 1.706, "bond_order": 0.62, "charge": -0.81, "hydrogen_bonds_accepted": 1, "angle_from_the_leaving_atom": 118}, {"atoms": "Si2–F4", "group": "F", "length_ang": 1.735, "bond_order": 0.48, "charge": -0.64, "hydrogen_bonds_accepted": 0, "angle_from_the_leaving_atom": 91}, {"atoms": "Si2–O11", "group": "OH", "length_ang": 1.758, "bond_order": 0.53, "charge": -0.84, "hydrogen_bonds_accepted": 1, "angle_from_the_leaving_atom": 92}]}, {"point": "saddle 3", "what": "Between the two ends of its descents, H18 moves from O7 to O5.", "unstable_mode_per_cm": "568i", "that_mode_mostly_changes": ["O7–H18", "O5–H18"], "free_energy_at_25_C_kJ_per_mol": {"ωB97M-V": 71.2, "PBE0-D3(BJ)": 68.7, "r²SCAN-D4": 61.7, "LC-ωPBE-D3(BJ)": 70.6, "ωB97M-V in C-PCM": 87.1}, "energy_without_thermal_terms_by_ωB97M-V_kJ_per_mol": -4.9, "centre": "Si2", "centre's_charge": 1.92, "centre's_neighbours": [{"atoms": "Si2–O5", "group": "OH(Si), which leaves", "length_ang": 1.821, "bond_order": 0.45, "charge": -0.91, "hydrogen_bonds_accepted": 0}, {"atoms": "Si2–O1", "group": "OH", "length_ang": 1.695, "bond_order": 0.64, "charge": -0.85, "hydrogen_bonds_accepted": 1, "angle_from_the_leaving_atom": 89}, {"atoms": "Si2–O3", "group": "OH", "length_ang": 1.676, "bond_order": 0.69, "charge": -0.89, "hydrogen_bonds_accepted": 1, "angle_from_the_leaving_atom": 89}, {"atoms": "Si2–F4", "group": "F", "length_ang": 1.712, "bond_order": 0.51, "charge": -0.65, "hydrogen_bonds_accepted": 0, "angle_from_the_leaving_atom": 179}, {"atoms": "Si2–O10", "group": "OH", "length_ang": 1.663, "bond_order": 0.72, "charge": -0.89, "hydrogen_bonds_accepted": 0, "angle_from_the_leaving_atom": 87}], "other_changing_bonds": [{"atoms": "O5–H18", "length_ang": 1.202, "bond_order": 0.42}, {"atoms": "O7–H18", "length_ang": 1.22, "bond_order": 0.41}]}, {"point": "intermediate 3", "what": "an adduct", "molecules": "Si₂H₇O₄F + H₃O⁺ + 3 H₂O", "free_energy_at_25_C_kJ_per_mol": {"ωB97M-V": 63.4, "PBE0-D3(BJ)": 64.7, "r²SCAN-D4": 61.0, "LC-ωPBE-D3(BJ)": 63.1, "ωB97M-V in C-PCM": 71.0}, "energy_without_thermal_terms_by_ωB97M-V_kJ_per_mol": -13.4, "centre": "Si2", "centre's_charge": 1.93, "centre's_neighbours": [{"atoms": "Si2–O5", "group": "OH(Si), which leaves", "length_ang": 1.905, "bond_order": 0.37, "charge": -0.83, "hydrogen_bonds_accepted": 0}, {"atoms": "Si2–O1", "group": "OH", "length_ang": 1.67, "bond_order": 0.68, "charge": -0.88, "hydrogen_bonds_accepted": 1, "angle_from_the_leaving_atom": 84}, {"atoms": "Si2–O3", "group": "OH", "length_ang": 1.677, "bond_order": 0.67, "charge": -0.86, "hydrogen_bonds_accepted": 1, "angle_from_the_leaving_atom": 85}, {"atoms": "Si2–F4", "group": "F", "length_ang": 1.685, "bond_order": 0.54, "charge": -0.63, "hydrogen_bonds_accepted": 0, "angle_from_the_leaving_atom": 178}, {"atoms": "Si2–O10", "group": "OH", "length_ang": 1.654, "bond_order": 0.74, "charge": -0.91, "hydrogen_bonds_accepted": 0, "angle_from_the_leaving_atom": 87}]}, {"point": "saddle 4", "what": "Between the two ends of its descents, Si2–O5 breaks.", "unstable_mode_per_cm": "128i", "that_mode_mostly_changes": ["Si2–O5"], "free_energy_at_25_C_kJ_per_mol": {"ωB97M-V": 65.1, "PBE0-D3(BJ)": 67.1, "r²SCAN-D4": 63.4, "LC-ωPBE-D3(BJ)": 68.0, "ωB97M-V in C-PCM": 71.3}, "energy_without_thermal_terms_by_ωB97M-V_kJ_per_mol": -6.2, "centre": "Si2", "centre's_charge": 1.97, "centre's_neighbours": [{"atoms": "Si2–O5", "group": "OH(Si), which leaves", "length_ang": 2.295, "bond_order": 0.19, "charge": -0.87, "hydrogen_bonds_accepted": 0}, {"atoms": "Si2–O1", "group": "OH", "length_ang": 1.649, "bond_order": 0.71, "charge": -0.88, "hydrogen_bonds_accepted": 1, "angle_from_the_leaving_atom": 79}, {"atoms": "Si2–O3", "group": "OH", "length_ang": 1.655, "bond_order": 0.7, "charge": -0.86, "hydrogen_bonds_accepted": 1, "angle_from_the_leaving_atom": 80}, {"atoms": "Si2–F4", "group": "F", "length_ang": 1.637, "bond_order": 0.58, "charge": -0.61, "hydrogen_bonds_accepted": 0, "angle_from_the_leaving_atom": 180}, {"atoms": "Si2–O10", "group": "OH", "length_ang": 1.632, "bond_order": 0.78, "charge": -0.9, "hydrogen_bonds_accepted": 0, "angle_from_the_leaving_atom": 83}]}, {"point": "the products' complex", "molecules": "SiH₃O₃F + SiH₄O + H₃O⁺ + 3 H₂O", "energy_without_thermal_terms_by_ωB97M-V_kJ_per_mol": -24.9, "centre": "Si2", "centre's_charge": 2.02, "centre's_neighbours": [{"atoms": "Si2–O5", "group": "OH(Si), which leaves", "length_ang": 3.58, "bond_order": 0, "charge": -0.89, "hydrogen_bonds_accepted": 1}, {"atoms": "Si2–O1", "group": "OH", "length_ang": 1.609, "bond_order": 0.81, "charge": -0.93, "hydrogen_bonds_accepted": 0}, {"atoms": "Si2–O3", "group": "OH", "length_ang": 1.642, "bond_order": 0.71, "charge": -0.88, "hydrogen_bonds_accepted": 1}, {"atoms": "Si2–F4", "group": "F", "length_ang": 1.604, "bond_order": 0.63, "charge": -0.58, "hydrogen_bonds_accepted": 0}, {"atoms": "Si2–O10", "group": "OH", "length_ang": 1.621, "bond_order": 0.76, "charge": -0.91, "hydrogen_bonds_accepted": 1}]}], "barrier": {"range_over_the_methods_kJ_per_mol": 23.7, "that_range_as_percent_of_ωB97M-V's_barrier": 33, "by_ωB97M-V_it_runs": "from the separate reactants to saddle 3", "its_parts_by_ωB97M-V_kJ_per_mol": {"energy_in_a_vacuum": 14.1, "the_continuum": -19.0, "zero_point_energy": 12.6, "thermal_enthalpy": -8.8, "minus_T_times_entropy": 72.4}, "the_same_rise_by_the_structures'_B3LYP-D4_kJ_per_mol": 73.6}, "rates": [{"celsius": 25, "barrier_by_ωB97M-V_kJ_per_mol": 71.2, "log10_of_the_rate_per_second_with_1_mol_per_L_of_etchant": {"ωB97M-V": 0.3, "PBE0-D3(BJ)": 0.8, "r²SCAN-D4": 1.7, "LC-ωPBE-D3(BJ)": 0.4, "ωB97M-V in C-PCM": -2.5}, "log10_of_the_dilute_rate_constant_from_the_separate_reactants_by_ωB97M-V_L_per_mol_s": 0.3}, {"celsius": 80, "barrier_by_ωB97M-V_kJ_per_mol": 84.0, "log10_of_the_rate_per_second_with_1_mol_per_L_of_etchant": {"ωB97M-V": 0.4, "PBE0-D3(BJ)": 0.8, "r²SCAN-D4": 1.8, "LC-ωPBE-D3(BJ)": 0.5, "ωB97M-V in C-PCM": -1.9}}, {"celsius": 160, "barrier_by_ωB97M-V_kJ_per_mol": 102.4, "log10_of_the_rate_per_second_with_1_mol_per_L_of_etchant": {"ωB97M-V": 0.6, "PBE0-D3(BJ)": 0.9, "r²SCAN-D4": 1.8, "LC-ωPBE-D3(BJ)": 0.7, "ωB97M-V in C-PCM": -1.3}}], "another_path": {"mechanism": "associative: the centre takes a new group, and the bond breaks afterwards", "points": ["the reactants' complex", "saddle 1", "intermediate 1", {"point": "saddle 5", "what": "Between the two ends of its descents, H19 moves from O8 to O5.", "unstable_mode_per_cm": "629i", "that_mode_mostly_changes": ["O5–H19", "O8–H19"], "free_energy_at_25_C_kJ_per_mol": {"ωB97M-V": 72.7, "PBE0-D3(BJ)": 69.7, "r²SCAN-D4": 62.5, "LC-ωPBE-D3(BJ)": 68.9, "ωB97M-V in C-PCM": 80.7}, "energy_without_thermal_terms_by_ωB97M-V_kJ_per_mol": 9.4, "centre": "Si2", "centre's_charge": 1.94, "centre's_neighbours": [{"atoms": "Si2–O5", "group": "OH(Si), which leaves", "length_ang": 1.805, "bond_order": 0.47, "charge": -0.91, "hydrogen_bonds_accepted": 0}, {"atoms": "Si2–O1", "group": "OH₂", "length_ang": 1.726, "bond_order": 0.56, "charge": -0.72, "hydrogen_bonds_accepted": 0, "angle_from_the_leaving_atom": 88}, {"atoms": "Si2–O3", "group": "OH", "length_ang": 1.655, "bond_order": 0.73, "charge": -0.89, "hydrogen_bonds_accepted": 0, "angle_from_the_leaving_atom": 87}, {"atoms": "Si2–F4", "group": "F", "length_ang": 1.691, "bond_order": 0.53, "charge": -0.64, "hydrogen_bonds_accepted": 0, "angle_from_the_leaving_atom": 175}, {"atoms": "Si2–O11", "group": "OH", "length_ang": 1.666, "bond_order": 0.71, "charge": -0.88, "hydrogen_bonds_accepted": 1, "angle_from_the_leaving_atom": 90}], "other_changing_bonds": [{"atoms": "O5–H19", "length_ang": 1.205, "bond_order": 0.41}, {"atoms": "O8–H19", "length_ang": 1.216, "bond_order": 0.41}]}, {"point": "intermediate 4", "what": "an adduct", "molecules": "Si₂H₈O₄F⁺ + 4 H₂O", "free_energy_at_25_C_kJ_per_mol": {"ωB97M-V": 60.1, "PBE0-D3(BJ)": 60.8, "r²SCAN-D4": 55.1, "LC-ωPBE-D3(BJ)": 57.6, "ωB97M-V in C-PCM": 59.3}, "energy_without_thermal_terms_by_ωB97M-V_kJ_per_mol": 2.4, "centre": "Si2", "centre's_charge": 1.95, "centre's_neighbours": [{"atoms": "Si2–O5", "group": "OH(Si), which leaves", "length_ang": 1.845, "bond_order": 0.42, "charge": -0.86, "hydrogen_bonds_accepted": 0}, {"atoms": "Si2–O1", "group": "OH", "length_ang": 1.652, "bond_order": 0.74, "charge": -0.91, "hydrogen_bonds_accepted": 0, "angle_from_the_leaving_atom": 88}, {"atoms": "Si2–O3", "group": "OH₂", "length_ang": 1.718, "bond_order": 0.57, "charge": -0.74, "hydrogen_bonds_accepted": 0, "angle_from_the_leaving_atom": 87}, {"atoms": "Si2–F4", "group": "F", "length_ang": 1.683, "bond_order": 0.53, "charge": -0.63, "hydrogen_bonds_accepted": 0, "angle_from_the_leaving_atom": 176}, {"atoms": "Si2–O10", "group": "OH", "length_ang": 1.653, "bond_order": 0.72, "charge": -0.9, "hydrogen_bonds_accepted": 0, "angle_from_the_leaving_atom": 86}], "imaginary_modes_counted_as_real_per_cm": ["7i"]}, {"point": "saddle 6", "what": "Between the two ends of its descents, H13 moves from O3 to O9.", "unstable_mode_per_cm": "369i", "that_mode_mostly_changes": ["O3–H13", "O9–H13"], "free_energy_at_25_C_kJ_per_mol": {"ωB97M-V": 63.7, "PBE0-D3(BJ)": 63.6, "r²SCAN-D4": 57.5, "LC-ωPBE-D3(BJ)": 60.7, "ωB97M-V in C-PCM": 66.1}, "energy_without_thermal_terms_by_ωB97M-V_kJ_per_mol": 5.4, "centre": "Si2", "centre's_charge": 1.94, "centre's_neighbours": [{"atoms": "Si2–O5", "group": "OH(Si), which leaves", "length_ang": 1.872, "bond_order": 0.39, "charge": -0.85, "hydrogen_bonds_accepted": 0}, {"atoms": "Si2–O1", "group": "OH", "length_ang": 1.656, "bond_order": 0.73, "charge": -0.92, "hydrogen_bonds_accepted": 0, "angle_from_the_leaving_atom": 87}, {"atoms": "Si2–O3", "group": "OH", "length_ang": 1.691, "bond_order": 0.62, "charge": -0.8, "hydrogen_bonds_accepted": 1, "angle_from_the_leaving_atom": 87}, {"atoms": "Si2–F4", "group": "F", "length_ang": 1.687, "bond_order": 0.53, "charge": -0.64, "hydrogen_bonds_accepted": 0, "angle_from_the_leaving_atom": 178}, {"atoms": "Si2–O10", "group": "OH", "length_ang": 1.657, "bond_order": 0.71, "charge": -0.9, "hydrogen_bonds_accepted": 0, "angle_from_the_leaving_atom": 85}], "other_changing_bonds": [{"atoms": "O3–H13", "length_ang": 1.233, "bond_order": 0.38}, {"atoms": "O9–H13", "length_ang": 1.177, "bond_order": 0.45}]}, "intermediate 3", "saddle 4", "the products' complex"], "barrier_at_25_C_kJ_per_mol": {"ωB97M-V": 72.7, "PBE0-D3(BJ)": 69.7, "r²SCAN-D4": 63.4, "LC-ωPBE-D3(BJ)": 68.9, "ωB97M-V in C-PCM": 80.7}}, "net_reaction": {"about": "That bond's reaction with the neutral reagent, between separate molecules in the continuum with no explicit water, each at 1 mol/L but for water, which is pure. Against eight measured equilibria, ωB97M-V's net reactions are 28 kJ/mol (109%) too favourable for the four in which HF replaces a borate's OH, and 6 (47%) off on average for the rest.", "smiles": "O + O[Si](O)(F)O[SiH3] >> O[SiH3] + O[Si](O)(O)F", "free_energy_at_25_C_kJ_per_mol": {"ωB97M-V": 3.5, "PBE0-D3(BJ)": 3.8, "r²SCAN-D4": 2.5, "LC-ωPBE-D3(BJ)": 5.3, "CCSD(T)": 6.0, "ωB97M-V in C-PCM": 4.3}, "energy_without_thermal_terms_by_ωB97M-V_kJ_per_mol": 18.3}, "other_saddles_or_held_points": {"about": "These are the structures' own B3LYP-D4 energies, with no thermal terms, above the reactants' complex. None is on the paths above.", "list": [{"between": ["intermediate 3", "intermediate 1"], "is_a_saddle": true, "energy_kJ_per_mol": 74.4, "changing_bonds_ang": ["O–H 1.40", "O–H 1.22", "O–H 1.20", "O–H 1.07"]}, {"between": ["the products' complex", "intermediate 4"], "is_a_saddle": true, "energy_kJ_per_mol": 79.4, "changing_bonds_ang": ["Si–O 2.04", "O–H 1.15", "O–H 1.28"]}]}, "starts_in_the_search": 10097, "series": ["Si–OSiH₃, with OH or F on the centre, in which what changes is the number of F groups on the centre", "Si(OH)₂F–OSiH₃ with each etchant"], "structures_ang": {"the separate cluster": ["O -0.941 -0.602 2.108", "Si -0.196 0.343 1.020", "O 1.367 0.497 1.417", "F -0.907 1.789 1.046", "O -0.298 -0.211 -0.478", "Si 0.208 -0.415 -2.037", "H -1.900 -0.738 2.070", "H 1.624 0.772 2.311", "H -0.472 0.583 -2.893", "H -0.159 -1.785 -2.459", "H 1.676 -0.231 -2.105"], "the reactants' complex": ["O -1.532 1.089 0.803", "Si -2.097 -0.131 -0.112", "O -1.936 0.169 -1.690", "F -3.686 -0.210 0.118", "O -1.470 -1.533 0.364", "Si -0.404 -2.789 0.391", "O 1.774 1.257 -1.032", "O 2.271 0.066 1.161", "O 0.042 2.999 -0.363", "O 0.074 0.369 2.809", "O 0.528 -0.324 -2.731", "H -0.988 0.855 1.606", "H -1.060 0.013 -2.123", "H -1.171 -4.055 0.385", "H 0.472 -2.719 -0.803", "H 0.412 -2.695 1.622", "H 1.084 1.994 -0.804", "H 1.968 0.736 -0.158", "H 1.339 0.629 -1.688", "H 1.502 0.117 1.778", "H 2.474 -0.878 1.068", "H -0.637 2.413 0.049", "H -0.397 3.424 -1.116", "H 0.211 1.020 3.517", "H -0.206 -0.445 3.260", "H 0.754 -1.266 -2.644", "H 0.678 -0.104 -3.666"], "saddle 1": ["O 1.499 0.193 -2.742", "Si 0.866 1.100 -1.542", "O 1.435 0.906 0.005", "F 1.637 2.499 -1.913", "O -0.687 1.537 -1.644", "Si -1.826 2.723 -1.583", "O -0.133 -0.951 -1.030", "O -0.100 0.311 2.038", "O 1.573 -2.681 0.332", "O 0.847 -1.884 2.837", "O -2.263 -0.415 0.775", "H -0.993 0.073 1.624", "H 2.115 1.544 0.279", "H -1.258 3.949 -0.974", "H -2.298 3.014 -2.957", "H -2.956 2.231 -0.759", "H -0.931 -0.824 -0.478", "H 1.163 -0.712 -2.814", "H 0.444 -1.577 -0.533", "H 0.499 0.572 1.267", "H 1.198 -2.260 1.990", "H 1.447 -3.621 0.121", "H 1.611 -1.793 3.427", "H 2.498 -2.495 0.101", "H 0.297 -0.577 2.424", "H -2.913 0.276 0.565", "H -2.769 -1.135 1.184"], "intermediate 1": ["O 0.626 -0.125 0.943", "Si -0.176 -1.662 0.224", "O -0.222 -2.211 1.787", "F -0.913 -3.059 -0.411", "O 1.172 -1.807 -0.713", "Si 1.690 -2.792 -1.928", "O -0.576 3.248 -0.878", "O -2.057 1.677 0.440", "O 1.607 1.578 -0.850", "O -1.413 -0.675 -0.349", "O -0.776 1.360 2.725", "H 0.149 0.383 1.650", "H -0.653 -3.072 1.892", "H 1.838 -4.189 -1.451", "H 3.011 -2.282 -2.366", "H 0.748 -2.760 -3.073", "H -1.488 2.348 -0.121", "H -0.888 3.417 -1.781", "H 0.256 2.722 -0.973", "H -1.835 0.741 0.088", "H -1.679 1.685 1.370", "H 1.783 1.107 -1.681", "H 1.009 0.527 0.287", "H -2.122 -1.143 -0.817", "H 2.457 1.976 -0.598", "H -0.315 2.109 3.137", "H -1.231 0.898 3.449"], "saddle 2": ["O -1.272 0.983 -1.294", "Si -1.352 0.197 0.182", "O -0.679 -1.355 0.341", "F -2.854 -0.528 -0.257", "O -2.019 0.897 1.528", "Si -3.510 0.903 2.232", "O 1.527 -2.136 1.124", "O 2.230 0.936 -0.763", "O 0.869 1.564 -2.906", "O 3.183 -1.620 -0.800", "O 0.232 0.909 0.588", "H 1.861 1.194 -1.665", "H -1.287 -2.093 0.181", "H -3.932 -0.468 2.609", "H -4.525 1.500 1.331", "H -3.404 1.730 3.457", "H 2.211 -1.963 0.389", "H -2.026 0.788 -1.871", "H 1.802 -1.629 1.910", "H 2.617 0.028 -0.844", "H 3.008 -2.140 -1.602", "H 0.883 2.505 -3.139", "H 0.575 -1.769 0.799", "H 0.041 1.432 -2.381", "H 4.126 -1.748 -0.603", "H 1.271 0.888 -0.081", "H 0.424 0.994 1.534"], "intermediate 2": ["O -1.291 1.041 -1.244", "Si -1.324 0.267 0.246", "O -0.665 -1.300 0.396", "F -2.837 -0.471 -0.173", "O -1.998 0.961 1.597", "Si -3.486 0.943 2.303", "O 1.561 -2.015 1.145", "O 2.243 0.994 -0.828", "O 0.822 1.514 -2.898", "O 3.200 -1.514 -0.812", "O 0.247 0.966 0.612", "H 1.816 1.217 -1.731", "H -1.281 -2.033 0.247", "H -3.888 -0.433 2.685", "H -4.516 1.525 1.409", "H -3.391 1.772 3.529", "H 1.531 -2.964 1.361", "H -2.063 0.838 -1.793", "H 2.223 -1.888 0.386", "H 2.640 0.081 -0.886", "H 3.051 -2.035 -1.619", "H 0.841 2.442 -3.179", "H 0.578 -1.700 0.814", "H -0.004 1.413 -2.359", "H 4.145 -1.611 -0.606", "H 1.396 0.951 -0.159", "H 0.448 1.040 1.556"], "saddle 3": ["O -0.650 -0.342 1.766", "Si 0.954 0.203 1.715", "O 1.208 1.698 1.000", "F 0.808 0.896 3.274", "O 1.113 -0.566 0.072", "Si 1.708 -2.115 -0.206", "O 0.374 0.465 -1.990", "O -2.282 0.373 -0.077", "O -0.856 2.462 -0.670", "O 2.188 -0.800 2.202", "O -1.859 -1.087 -2.216", "H -1.092 -0.153 2.609", "H 1.290 2.416 1.646", "H 3.183 -2.154 -0.138", "H 1.276 -2.429 -1.589", "H 1.101 -3.078 0.735", "H -0.386 -0.104 -2.272", "H 0.743 -0.010 -0.928", "H -0.037 1.335 -1.759", "H -1.865 1.262 -0.338", "H -2.194 -0.235 -0.881", "H -0.128 2.401 -0.005", "H -1.111 3.394 -0.747", "H -1.662 0.008 0.658", "H 2.396 -0.775 3.148", "H -1.709 -2.036 -2.072", "H -2.511 -1.028 -2.934"], "intermediate 3": ["O -0.431 1.152 -1.988", "Si 0.565 -0.182 -1.863", "O -0.064 -1.550 -1.123", "F 0.257 -0.733 -3.425", "O 0.852 0.451 -0.089", "Si 0.808 2.062 0.458", "O -0.630 -0.655 2.837", "O -2.796 0.939 -0.461", "O -1.911 -1.171 0.693", "O 2.201 -0.054 -2.074", "O 1.817 -1.208 1.640", "H -0.738 1.361 -2.883", "H -0.320 -2.258 -1.735", "H 1.498 2.915 -0.527", "H -0.590 2.480 0.664", "H 1.539 2.028 1.742", "H 0.291 -0.900 2.594", "H 1.270 -0.224 0.548", "H -0.869 -1.228 3.582", "H -2.333 -0.308 0.325", "H -2.893 1.711 0.118", "H -1.185 -1.400 0.028", "H -1.436 -0.957 1.587", "H -2.011 1.134 -1.022", "H 2.512 -0.321 -2.952", "H 2.682 -0.965 2.011", "H 1.917 -2.118 1.314"], "saddle 4": ["O -0.445 1.039 -2.115", "Si 0.498 -0.313 -2.166", "O -0.067 -1.565 -1.243", "F 0.148 -0.877 -3.662", "O 0.987 0.478 -0.069", "Si 0.822 2.046 0.489", "O -0.642 -0.616 2.774", "O -2.784 0.966 -0.549", "O -1.887 -1.123 0.618", "O 2.110 -0.166 -2.375", "O 1.818 -1.297 1.747", "H -0.738 1.385 -2.974", "H -0.304 -2.370 -1.732", "H 1.389 2.964 -0.522", "H -0.600 2.373 0.732", "H 1.581 2.147 1.758", "H 0.276 -0.914 2.573", "H 1.329 -0.206 0.570", "H -0.939 -1.154 3.525", "H -2.310 -0.261 0.242", "H -2.834 1.749 0.022", "H -1.167 -1.358 -0.044", "H -1.416 -0.907 1.517", "H -2.003 1.118 -1.126", "H 2.614 0.165 -1.618", "H 2.655 -1.089 2.192", "H 1.909 -2.213 1.436"], "the products' complex": ["O -1.683 -0.309 2.219", "Si -0.205 -0.915 2.028", "O -0.052 -1.974 0.783", "F 0.110 -1.700 3.391", "O -2.441 1.084 0.074", "Si -3.219 0.447 -1.250", "O 3.309 -0.392 0.691", "O 1.692 -1.387 -1.130", "O 0.028 2.103 -0.146", "O 0.894 0.250 1.776", "O 0.780 0.627 -2.299", "H -2.066 0.211 1.461", "H -0.599 -2.774 0.728", "H -4.258 -0.460 -0.717", "H -2.265 -0.305 -2.104", "H -3.846 1.523 -2.058", "H 3.877 -1.023 1.164", "H -1.595 1.590 -0.065", "H 3.886 0.353 0.451", "H 2.422 -1.034 -0.531", "H 0.983 -1.702 -0.496", "H 0.247 3.040 -0.023", "H 0.432 1.619 0.609", "H 1.293 -0.552 -1.650", "H 1.809 0.027 1.466", "H -0.027 0.411 -2.796", "H 0.493 1.241 -1.575"], "saddle 5": ["O 0.681 -0.160 -1.182", "Si -1.029 -0.127 -0.945", "O -1.919 -1.509 -1.137", "F -1.186 0.328 -2.566", "O -0.726 -0.656 0.754", "Si -1.148 -2.148 1.424", "O 1.829 0.482 -3.360", "O 0.573 0.761 2.224", "O -0.298 2.998 1.307", "O 2.475 -0.570 0.541", "O -1.681 1.300 -0.383", "H 1.396 -0.377 -0.457", "H -2.267 -1.684 -2.024", "H -0.534 -3.258 0.668", "H -0.564 -2.090 2.785", "H -2.613 -2.296 1.520", "H 2.795 0.434 -3.266", "H 1.616 -0.128 -4.086", "H -0.103 0.055 1.501", "H 0.291 1.715 1.998", "H 0.357 0.603 3.159", "H -0.884 2.502 0.687", "H 1.122 0.092 -2.079", "H -0.895 3.498 1.886", "H 2.128 -0.141 1.347", "H -2.001 1.882 -1.090", "H 2.585 -1.506 0.776"], "intermediate 4": ["O 0.076 0.987 2.398", "Si -0.962 1.030 1.113", "O -1.177 -0.424 0.223", "F -2.330 0.657 2.020", "O 0.502 1.347 0.036", "Si 0.608 2.384 -1.306", "O 2.591 0.140 0.580", "O 2.509 -2.067 -1.000", "O 0.084 -1.113 -1.806", "O -1.587 2.425 0.483", "O -2.987 -2.169 0.637", "H -0.338 0.762 3.244", "H -0.626 -0.716 -0.634", "H 1.893 2.017 -1.938", "H -0.519 2.123 -2.219", "H 0.640 3.790 -0.859", "H 1.396 0.810 0.292", "H 2.606 -0.114 1.517", "H 2.622 -0.705 0.063", "H 3.205 -2.119 -1.676", "H 2.508 -2.937 -0.568", "H -0.403 -1.799 -2.290", "H 0.954 -1.517 -1.562", "H -1.929 -1.093 0.433", "H -2.498 2.639 0.732", "H -2.954 -2.531 1.539", "H -3.883 -1.806 0.548"], "saddle 6": ["O -0.391 1.439 2.136", "Si -1.207 1.082 0.740", "O -1.092 -0.496 0.143", "F -2.666 0.740 1.515", "O 0.395 1.429 -0.167", "Si 0.599 2.270 -1.626", "O 2.491 0.521 0.856", "O 2.667 -1.989 -0.247", "O 0.429 -1.381 -1.502", "O -1.846 2.256 -0.240", "O -2.784 -2.420 0.692", "H -0.913 1.323 2.944", "H -0.307 -0.944 -0.695", "H -0.306 1.714 -2.648", "H 0.380 3.714 -1.422", "H 2.011 2.013 -1.988", "H 1.265 1.041 0.282", "H 2.410 0.467 1.821", "H 2.620 -0.407 0.543", "H 3.443 -2.146 -0.811", "H 2.617 -2.759 0.344", "H 0.033 -2.172 -1.906", "H 1.282 -1.671 -1.056", "H -1.787 -1.179 0.396", "H -2.801 2.400 -0.167", "H -2.846 -2.615 1.641", "H -3.697 -2.232 0.420"]}, "run_times": ["search by a learned potential (OrbMol-v2) plus a model of solvation (27 atoms): 653 s on 32 vCPUs (AMD EPYC).", "convergence of saddles, with the descents to their ends, by B3LYP-D4 in C-PCM water, in PySCF, 8 runs (27 atoms): 253 to 1,043 s each on 8 vCPUs (AMD EPYC, Intel Xeon).", "relaxation of the lowest candidates by B3LYP-D4 in C-PCM water, in PySCF, 7 runs (27 atoms): 108 to 444 s each on 8 vCPUs (AMD EPYC, Intel Xeon).", "vibrations by B3LYP-D4 in C-PCM water, in PySCF, 12 runs (27 atoms): 654 to 1,189 s each on 16 vCPUs (AMD EPYC, Intel Xeon).", "def2-TZVPD single points in PySCF, in four functionals in SMD water, and in ωB97M-V also in C-PCM and a vacuum, 18 runs (3 to 27 atoms): 18 to 1,158 s each on 4 vCPUs (AMD EPYC, Intel Xeon).", "search by a learned potential (OrbMol-v2) plus a model of solvation, 2 runs (11 to 16 atoms): 97 to 562 s each on 16 vCPUs (AMD EPYC).", "relaxation of the lowest candidates by B3LYP-D4 in C-PCM water, in PySCF, 5 runs (3 to 16 atoms): 17 to 236 s each on 4 vCPUs (AMD EPYC).", "vibrations by B3LYP-D4 in C-PCM water, in PySCF, 5 runs (3 to 16 atoms): 7 to 362 s each on 4 vCPUs (AMD EPYC).", "search by a learned potential (OrbMol-v2) plus a model of solvation, 3 runs (3 to 8 atoms): 10 to 142 s each on 4 vCPUs (AMD EPYC)."]}